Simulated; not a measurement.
{"subject": "Diffusion of Si along the Σ11 (113)[1-10] symmetric tilt boundary of Au (fcc)", "series": ["Solutes and the host's own atoms diffusing along the Σ11 (113)[1-10] symmetric tilt boundary of Au (fcc), in which the moving element changes", "Diffusion of Si along grain boundaries of Au (fcc), in which the boundary changes", "Diffusion of Si along the Σ11 (113)[1-10] symmetric tilt boundary of metals, in which the host changes"], "method": "Plane-wave PAW r²SCAN, at a cutoff of 420 eV, with no spin–orbit coupling, zero-point energy, tunnelling or entropy. The periodic cell has 110 sites and one defect, 8.7 Å from its images. Its size is fixed, as are the atoms at its second boundary, 13.8 Å away. The perfect crystal's cell has 108 sites, and meshes that are about as dense. A learned potential proposed the defect's forms and the hops between them, some of several atoms at once, within about 4.5 Å of the boundary. An optimiser of ours then relaxed on r²SCAN's forces the forms that might be lowest, and the forms and saddles of the lowest routes, aiming at 0.03 eV/Å, on 6 k-points and with a Gaussian smearing of 0.25 eV. Those runs had no spin. Hops in which atoms pass from site to site in a ring round the cell were left out. Each relaxed hop was traced from end to end, in steps that move no atom by more than about 1 Å, so a short one may have no points but its ends and its top. No frequencies were calculated. Each energy is a single point on 29 k-points, with a search for lower electronic states, extrapolated from a smearing of 0.15 eV. There the program solves a few k-points and interpolates to the rest, and the search's trials take a coarser mesh. The other methods are such single points on r²SCAN's deciding structures, on 29 k-points, scaled to their own volume of Au: PBEsol (330 eV, lengths × 0.9893) and RPBE (330 eV, lengths × 1.0183). Lengths, charges and moments are r²SCAN's. A route is a chain of hops that carries Si on without end, at least partly along the named direction, and its migration barrier is its highest point over that defect's lowest form. A guest and its vacancy or extra atom travel together, within about half the cell's width, so routes on which they part are left out. Each activation energy counts from the lowest state in its own cell, so where the boundary binds the mover it can have a higher one than the crystal and still carry more. An activation energy adds the cost of forming that defect from the lowest state of Si in the same cell, with the host's atoms taken from or given to the perfect crystal.", "known_errors": "In random cases without a gap, a second search, twice as hard and on another potential, changed the easiest direction's value by 0.03 eV on average (2% of the mean value), and by over 0.1 eV in 4 of 32, and the other direction's by 0.02 eV on average (1% of the mean value), and by over 0.1 eV in 3 of 32. In tests, mostly of metals' grain boundaries, a new search in a cell of about twice the area changed the easiest direction's value by 0.15 eV on average (8% of the mean value), and by over 0.1 eV in 7 of 12, and the other direction's by 0.13 eV on average (6% of the mean value), and by over 0.1 eV in 3 of 11. One ordered boundary or interface at 0 K isn't a real one, which is more disordered and has many routes.", "lab_check": "This sort missed its lab check, of activation energies in metals. Differences between guests in one metal were off by 0.41 eV, or 148% of their measured size. Differences between metals' self-diffusion were off by 0.50 eV, or 54% of their measured size. Most guests' measurements are of the triple product, which includes segregation, and were compared with the route's top over the guest in the perfect crystal. The median of three of our higher-energy boundaries stood for a polycrystal. Each was taken in its easiest direction, though a real polycrystal needs the harder ones too.", "clean_boundary": {"method": "r²SCAN", "crystal": "fcc", "sigma": 11, "disorientation_deg": 50.48, "energy_J_m2": 0.129, "excess_volume_A": 0.14, "work_of_separation_J_m2": 2.0, "roomiest_hole_radius_A": 2.22, "roomiest_hole_radius_in_the_bulk_A": 2.06, "repeat_in_coincidence_cells": 1, "found_by": "A search of 3,383 trials on interatomic potentials, ranked by the learned PET-MAD, varied the grains' slide, the boundary's number of atoms and its repeat, at the crystal's composition. r²SCAN relaxed the lowest candidates, and this is the lowest of those that ended soundly, or the simplest that ties with it."}, "doubts": ["Some of these results are doubtful; see the notes after them."], "in_the_perfect_crystal": [{"defect": "Si on a site", "searched": {"PET-MAD": {"starts": 5, "forms": 1}, "r²SCAN": {"forms": 1}}, "forms": [{"form": "A", "Si": {"neighbours_A": {"Au": [2.64, 2.67, 2.68, 2.7, 2.8, 2.8, 2.9, 2.91, 3.14, 3.17, 3.19, 3.22]}, "next_atom_beyond_those_A": 3.81, "Voronoi_volume_A3": 16.8, "from_the_nearest_Au_site_A": 0.37, "Bader_charge_e": 0.62}, "over_the_lowest_form_eV": {"r²SCAN": 0.0}}], "lowest_form_over_the_lowest_state_of_Si_here_eV": {"r²SCAN": 0.0, "PBEsol": 0.0, "RPBE": 0.0}}, {"defect": "Si in place of Au, with one Au vacancy", "searched": {"PET-MAD": {"starts": 20, "forms": 8, "paths": 284}, "r²SCAN": {"forms": 4, "paths": 7, "further_tops_looked_at": 47}}, "forms": [{"form": "A", "Si": {"neighbours_A": {"Au": [2.44, 2.45, 2.51, 2.51, 2.64, 2.67]}, "next_atom_beyond_those_A": 3.7, "Voronoi_volume_A3": 18.9, "from_the_nearest_Au_site_A": 1.52, "Bader_charge_e": 0.99}, "emptiest_Au_site_before_it_was_emptied": {"neighbours_A": {"Au": [2.92, 2.92, 2.92, 2.92, 2.92, 2.92, 2.92, 2.92, 2.92, 2.92, 2.92, 2.92]}, "next_atom_beyond_those_A": 4.12, "Voronoi_volume_A3": 17.5}, "nearest_atom_to_that_site_now_A": 1.56, "Si_to_that_A": 1.56, "over_the_lowest_form_eV": {"r²SCAN": 0.0}}, {"form": "B", "Si": {"neighbours_A": {"Au": [2.47, 2.48, 2.51, 2.52, 2.67]}, "next_atom_beyond_those_A": 3.31, "Voronoi_volume_A3": 19.1, "from_the_nearest_Au_site_A": 0.92, "Bader_charge_e": 0.91}, "emptiest_Au_site_before_it_was_emptied": {"neighbours_A": {"Au": [2.92, 2.92, 2.92, 2.92, 2.92, 2.92, 2.92, 2.92, 2.92, 2.92, 2.92, 2.92]}, "next_atom_beyond_those_A": 4.12, "Voronoi_volume_A3": 17.5}, "nearest_atom_to_that_site_now_A": 2.04, "Si_to_that_A": 2.04, "over_the_lowest_form_eV": {"r²SCAN": 0.0}}, {"form": "C", "Si": {"neighbours_A": {"Au": [2.5, 2.57, 2.61, 2.67, 2.69, 2.72, 2.74, 3.11, 3.24, 3.28, 3.28]}, "next_atom_beyond_those_A": 3.78, "Voronoi_volume_A3": 16.3, "from_the_nearest_Au_site_A": 0.39, "Bader_charge_e": 0.84}, "emptiest_Au_site_before_it_was_emptied": {"neighbours_A": {"Au": [2.92, 2.92, 2.92, 2.92, 2.92, 2.92, 2.92, 2.92, 2.92, 2.92, 2.92, 2.92]}, "next_atom_beyond_those_A": 4.12, "Voronoi_volume_A3": 17.5}, "nearest_atom_to_that_site_now_A": 2.36, "Si_to_that_A": 2.91, "over_the_lowest_form_eV": {"r²SCAN": 0.03}}], "lowest_form_over_the_lowest_state_of_Si_here_eV": {"r²SCAN": 0.23, "PBEsol": 0.53, "RPBE": 0.2}, "main_hops": [{"hop": 1, "between_forms": ["A", "A"], "atoms_that_move_A": [["Si", 0.97]], "Si_at_the_top": {"neighbours_A": {"Au": [2.52, 2.53, 2.53, 2.53]}, "next_atom_beyond_those_A": 2.92, "Voronoi_volume_A3": 19.0, "Bader_charge_e": 0.81}, "top_over_its_two_ends_eV": {"r²SCAN": [0.01, 0.01]}, "top_over_the_lowest_form_eV": {"r²SCAN": 0.01}}, {"hop": 2, "between_forms": ["A", "A"], "atoms_that_move_A": [["Au", 2.78], ["Si", 1.67]], "Si_at_the_top": {"neighbours_A": {"Au": [2.43, 2.59, 2.61, 2.62, 2.63, 2.74, 2.76]}, "next_atom_beyond_those_A": 3.07, "Voronoi_volume_A3": 15.6, "Bader_charge_e": 0.9}, "top_over_its_two_ends_eV": {"r²SCAN": [0.06, 0.06]}, "top_over_the_lowest_form_eV": {"r²SCAN": 0.06}}], "lowest_route_in_any_direction": {"hops_in_a_repeat": 6, "repeat_A": 4.13, "highest_hop": 2, "migration_barrier_eV": {"r²SCAN": 0.06, "PBEsol": 0.09, "RPBE": 0.01}}}, {"defect": "Si as an interstitial, or on a site beside an interstitial Au atom", "searched": {"PET-MAD": {"starts": 40, "forms": 2, "paths": 22}, "r²SCAN": {"forms": 2, "paths": 2, "further_tops_looked_at": 4}}, "forms": [{"form": "A", "Si": {"neighbours_A": {"Au": [2.37, 2.37, 2.37, 2.37, 2.37, 2.38]}, "next_atom_beyond_those_A": 3.55, "Voronoi_volume_A3": 13.2, "from_the_nearest_Au_site_A": 2.05, "Bader_charge_e": 1.64}, "over_the_lowest_form_eV": {"r²SCAN": 0.0}}, {"form": "B", "Si": {"neighbours_A": {"Au": [2.27, 2.28, 2.29, 2.29]}, "next_atom_beyond_those_A": 3.38, "Voronoi_volume_A3": 15.6, "from_the_nearest_Au_site_A": 1.75, "Bader_charge_e": 1.93}, "over_the_lowest_form_eV": {"r²SCAN": 0.52}}], "lowest_form_over_the_lowest_state_of_Si_here_eV": {"r²SCAN": 0.74, "PBEsol": 1.22, "RPBE": 0.6}, "main_hops": [{"hop": 1, "between_forms": ["A", "B"], "atoms_that_move_A": [["Si", 1.77]], "Si_at_the_top": {"neighbours_A": {"Au": [2.27, 2.27, 2.28, 2.34]}, "next_atom_beyond_those_A": 3.15, "Voronoi_volume_A3": 15.4, "Bader_charge_e": 1.87}, "top_over_its_two_ends_eV": {"r²SCAN": [0.53, 0.01]}, "top_over_the_lowest_form_eV": {"r²SCAN": 0.53}}], "lowest_route_in_any_direction": {"hops_in_a_repeat": 2, "repeat_A": 2.91, "highest_hop": 1, "migration_barrier_eV": {"r²SCAN": 0.53, "PBEsol": 0.63, "RPBE": 0.49}}}], "at_the_boundary": [{"defect": "Si on a site", "searched": {"PET-MAD": {"starts": 20, "forms": 4}, "r²SCAN": {"forms": 2}}, "forms": [{"form": "A", "Si": {"height_A": 1.65, "neighbours_A": {"Au": [2.49, 2.61, 2.63, 2.64, 2.68, 2.7, 2.75, 3.0, 3.12]}, "next_atom_beyond_those_A": 3.32, "Voronoi_volume_A3": 16.0, "from_the_nearest_Au_site_A": 0.32, "Bader_charge_e": 0.83}, "over_the_lowest_form_eV": {"r²SCAN": 0.0}}], "lowest_form_over_the_lowest_state_of_Si_here_eV": {"r²SCAN": 0.03, "PBEsol": 0.0, "RPBE": 0.08}}, {"defect": "Si in place of Au, with one Au vacancy", "searched": {"PET-MAD": {"starts": 89, "forms": 128, "paths": 1447}, "r²SCAN": {"forms": 17, "paths": 21, "further_tops_looked_at": 96}}, "forms": [{"form": "A", "Si": {"height_A": 0.72, "neighbours_A": {"Au": [2.46, 2.46, 2.49, 2.53, 2.66, 2.66, 2.78]}, "next_atom_beyond_those_A": 3.63, "Voronoi_volume_A3": 17.4, "from_the_nearest_Au_site_A": 1.68, "Bader_charge_e": 1.03}, "emptiest_Au_site_before_it_was_emptied": {"height_A": 1.37, "neighbours_A": {"Au": [2.74, 2.87, 2.88, 2.88, 2.9, 2.9, 2.92, 2.92, 2.96, 2.98, 2.98]}, "next_atom_beyond_those_A": 4.0, "Voronoi_volume_A3": 18.0}, "nearest_atom_to_that_site_now_A": 1.68, "Si_to_that_A": 1.68, "over_the_lowest_form_eV": {"r²SCAN": 0.0}}, {"form": "B", "Si": {"height_A": 1.68, "neighbours_A": {"Au": [2.46, 2.48, 2.52, 2.54, 2.57]}, "next_atom_beyond_those_A": 2.89, "Voronoi_volume_A3": 17.5, "from_the_nearest_Au_site_A": 0.58, "Bader_charge_e": 1.03}, "emptiest_Au_site_before_it_was_emptied": {"height_A": 3.84, "neighbours_A": {"Au": [2.88, 2.9, 2.9, 2.9, 2.9, 2.91, 2.91, 2.92, 2.92, 2.95, 2.95, 2.95]}, "next_atom_beyond_those_A": 4.08, "Voronoi_volume_A3": 17.5}, "nearest_atom_to_that_site_now_A": 2.39, "Si_to_that_A": 2.39, "over_the_lowest_form_eV": {"r²SCAN": 0.05}}, {"form": "C", "Si": {"height_A": 1.77, "neighbours_A": {"Au": [2.47, 2.47, 2.47, 2.56, 2.61, 2.61, 2.87]}, "next_atom_beyond_those_A": 3.57, "Voronoi_volume_A3": 17.5, "from_the_nearest_Au_site_A": 0.61, "Bader_charge_e": 1.03}, "emptiest_Au_site_before_it_was_emptied": {"height_A": 1.37, "neighbours_A": {"Au": [2.74, 2.87, 2.88, 2.88, 2.9, 2.9, 2.92, 2.92, 2.96, 2.98, 2.98]}, "next_atom_beyond_those_A": 4.0, "Voronoi_volume_A3": 18.0}, "nearest_atom_to_that_site_now_A": 1.48, "Si_to_that_A": 4.62, "host_atoms_well_off_their_sites": 4, "over_the_lowest_form_eV": {"r²SCAN": 0.08}}, {"form": "D", "Si": {"height_A": 1.49, "neighbours_A": {"Au": [2.41, 2.51, 2.53, 2.55, 2.57, 2.62, 2.73, 3.0, 3.06]}, "next_atom_beyond_those_A": 3.58, "Voronoi_volume_A3": 14.9, "from_the_nearest_Au_site_A": 0.6, "Bader_charge_e": 1.04}, "emptiest_Au_site_before_it_was_emptied": {"height_A": 2.51, "neighbours_A": {"Au": [2.87, 2.88, 2.88, 2.92, 2.92, 2.93, 2.93, 2.94, 2.94, 2.95, 2.95, 2.95]}, "next_atom_beyond_those_A": 4.09, "Voronoi_volume_A3": 17.6}, "nearest_atom_to_that_site_now_A": 1.75, "Si_to_that_A": 3.37, "host_atoms_well_off_their_sites": 1, "over_the_lowest_form_eV": {"r²SCAN": 0.14}}, {"form": "E", "Si": {"height_A": 1.04, "neighbours_A": {"Au": [2.47, 2.48, 2.48, 2.52, 2.53]}, "next_atom_beyond_those_A": 3.18, "Voronoi_volume_A3": 18.5, "from_the_nearest_Au_site_A": 1.2, "Bader_charge_e": 1.02}, "emptiest_Au_site_before_it_was_emptied": {"height_A": 0.0, "neighbours_A": {"Au": [2.92, 2.92, 2.94, 2.94, 2.94, 2.94, 2.96, 2.96, 2.98, 2.98, 2.98, 2.98]}, "next_atom_beyond_those_A": 4.16, "Voronoi_volume_A3": 18.5}, "nearest_atom_to_that_site_now_A": 2.35, "Si_to_that_A": 2.51, "host_atoms_well_off_their_sites": 4, "over_the_lowest_form_eV": {"r²SCAN": 0.22}}, {"form": "F", "Si": {"height_A": 0.09, "neighbours_A": {"Au": [2.46, 2.46, 2.48, 2.53, 2.6, 2.62]}, "next_atom_beyond_those_A": 3.26, "Voronoi_volume_A3": 16.4, "from_the_nearest_Au_site_A": 0.95, "Bader_charge_e": 1.06}, "emptiest_Au_site_before_it_was_emptied": {"height_A": 1.37, "neighbours_A": {"Au": [2.74, 2.87, 2.88, 2.88, 2.9, 2.9, 2.92, 2.92, 2.96, 2.98, 2.98]}, "next_atom_beyond_those_A": 4.0, "Voronoi_volume_A3": 18.0}, "nearest_atom_to_that_site_now_A": 1.57, "Si_to_that_A": 3.25, "host_atoms_well_off_their_sites": 3, "over_the_lowest_form_eV": {"r²SCAN": 0.43}}, {"form": "G", "Si": {"height_A": 0.63, "neighbours_A": {"Au": [2.44, 2.52, 2.53, 2.55, 2.57, 2.68]}, "next_atom_beyond_those_A": 3.29, "Voronoi_volume_A3": 17.9, "from_the_nearest_Au_site_A": 1.1, "Bader_charge_e": 0.98}, "emptiest_Au_site_before_it_was_emptied": {"height_A": 1.37, "neighbours_A": {"Au": [2.74, 2.87, 2.88, 2.88, 2.9, 2.9, 2.92, 2.92, 2.96, 2.98, 2.98]}, "next_atom_beyond_those_A": 4.0, "Voronoi_volume_A3": 18.0}, "nearest_atom_to_that_site_now_A": 1.51, "Si_to_that_A": 3.6, "host_atoms_well_off_their_sites": 4, "over_the_lowest_form_eV": {"r²SCAN": 0.45}}], "lowest_form_over_the_lowest_state_of_Si_here_eV": {"r²SCAN": 0.19, "PBEsol": 0.45, "RPBE": 0.19}, "main_hops": [{"hop": 1, "between_forms": ["one that isn't listed", "D"], "atoms_that_move_A": [["Au", 1.54]], "Au_at_the_top": {"height_A": 1.96, "neighbours_A": {"Si": [2.49], "Au": [2.75, 2.8, 2.81, 2.84, 2.9]}, "next_atom_beyond_those_A": 3.24, "Voronoi_volume_A3": 20.6, "Bader_charge_e": -0.17}, "top_over_the_lowest_form_eV": {"r²SCAN": 0.18}}, {"hop": 2, "between_forms": ["one that isn't listed", "D"], "atoms_that_move_A": [["Au", 1.51]], "Au_at_the_top": {"height_A": 1.93, "neighbours_A": {"Si": [2.48], "Au": [2.74, 2.79, 2.81, 2.82, 2.92]}, "next_atom_beyond_those_A": 3.32, "Voronoi_volume_A3": 20.8, "Bader_charge_e": -0.17}, "top_over_the_lowest_form_eV": {"r²SCAN": 0.19}}, {"hop": 3, "between_forms": ["B", "one that isn't listed"], "atoms_that_move_A": [["Au", 2.66], ["Au", 2.65]], "Au_at_the_top": {"height_A": 3.51, "neighbours_A": {"Si": [2.44], "Au": [2.73, 2.78, 2.82, 3.1, 3.11, 3.15, 3.18, 3.26, 3.29]}, "next_atom_beyond_those_A": 3.77, "Voronoi_volume_A3": 21.2, "Bader_charge_e": -0.17}, "top_over_the_lowest_form_eV": {"r²SCAN": 0.24}}, {"hop": 4, "between_forms": ["D", "A"], "atoms_that_move_A": [["Si", 2.24], ["Au", 1.81]], "Si_at_the_top": {"height_A": 1.36, "neighbours_A": {"Au": [2.46, 2.48, 2.49, 2.5, 2.59]}, "next_atom_beyond_those_A": 3.25, "Voronoi_volume_A3": 18.1, "Bader_charge_e": 0.99}, "top_over_its_two_ends_eV": {"r²SCAN": [0.12, 0.26]}, "top_over_the_lowest_form_eV": {"r²SCAN": 0.26}}, {"hop": 5, "between_forms": ["F", "one that isn't listed"], "atoms_that_move_A": [["Au", 1.49], ["Au", 1.41]], "Au_at_the_top": {"height_A": 1.19, "neighbours_A": {"Au": [2.73, 2.75, 2.78, 2.81, 2.82, 2.95, 3.03]}, "next_atom_beyond_those_A": 3.43, "Voronoi_volume_A3": 20.3, "Bader_charge_e": -0.01}, "top_over_the_lowest_form_eV": {"r²SCAN": 0.46}}, {"hop": 6, "between_forms": ["one that isn't listed", "one that isn't listed"], "atoms_that_move_A": [["Si", 3.39], ["Au", 1.97]], "Si_at_the_top": {"height_A": 0.64, "neighbours_A": {"Au": [2.45, 2.45, 2.47, 2.52, 2.54]}, "next_atom_beyond_those_A": 3.23, "Voronoi_volume_A3": 18.6, "Bader_charge_e": 1.0}, "top_over_the_lowest_form_eV": {"r²SCAN": 0.47}}, {"hop": 7, "between_forms": ["F", "G"], "atoms_that_move_A": [["Au", 1.39]], "Au_at_the_top": {"height_A": 1.26, "neighbours_A": {"Si": [2.48], "Au": [2.73, 2.73, 2.82, 2.96, 2.99, 3.2, 3.23]}, "next_atom_beyond_those_A": 3.26, "Voronoi_volume_A3": 19.7, "Bader_charge_e": -0.16}, "top_over_its_two_ends_eV": {"r²SCAN": [0.06, 0.04]}, "top_over_the_lowest_form_eV": {"r²SCAN": 0.49}}, {"hop": 8, "between_forms": ["G", "E"], "atoms_that_move_A": [["Si", 1.46]], "Si_at_the_top": {"height_A": 0.7, "neighbours_A": {"Au": [2.43, 2.49, 2.52, 2.53, 2.57]}, "next_atom_beyond_those_A": 3.1, "Voronoi_volume_A3": 19.0, "Bader_charge_e": 0.96}, "top_over_its_two_ends_eV": {"r²SCAN": [0.05, 0.27]}, "top_over_the_lowest_form_eV": {"r²SCAN": 0.5}}], "lowest_route_along_[1-10]": {"hops_in_a_repeat": 6, "repeat_A": {"[1-10]": 2.92, "[33-2]": 0.0}, "highest_hop": 4, "migration_barrier_eV": {"r²SCAN": 0.26, "PBEsol": 0.33, "RPBE": 0.22}}, "lowest_route_along_[33-2]": {"highest_hop": 8, "migration_barrier_eV": {"r²SCAN": 0.5, "PBEsol": 0.51, "RPBE": 0.44}}}, {"defect": "Si as an interstitial, or on a site beside an interstitial Au atom", "searched": {"PET-MAD": {"starts": 112, "forms": 18, "paths": 211}, "r²SCAN": {"forms": 5, "paths": 6, "further_tops_looked_at": 33}}, "forms": [{"form": "A", "Si": {"height_A": 0.01, "neighbours_A": {"Au": [2.42, 2.42, 2.44, 2.44, 2.44, 2.44, 2.76, 2.77]}, "next_atom_beyond_those_A": 3.43, "Voronoi_volume_A3": 13.0, "from_the_nearest_Au_site_A": 2.09, "Bader_charge_e": 1.31}, "over_the_lowest_form_eV": {"r²SCAN": 0.0}}, {"form": "B", "Si": {"height_A": 2.65, "neighbours_A": {"Au": [2.42, 2.43, 2.43, 2.43, 2.43, 2.43, 2.57]}, "next_atom_beyond_those_A": 3.1, "Voronoi_volume_A3": 13.1, "from_the_nearest_Au_site_A": 1.65, "Bader_charge_e": 1.35}, "host_atoms_well_off_their_sites": 5, "over_the_lowest_form_eV": {"r²SCAN": 0.09}}, {"form": "C", "Si": {"height_A": 0.02, "neighbours_A": {"Au": [2.29, 2.32, 2.4, 2.4, 2.6, 2.63]}, "next_atom_beyond_those_A": 3.41, "Voronoi_volume_A3": 15.0, "from_the_nearest_Au_site_A": 1.31, "Bader_charge_e": 1.55}, "host_atoms_well_off_their_sites": 1, "over_the_lowest_form_eV": {"r²SCAN": 0.73}}], "lowest_form_over_the_lowest_state_of_Si_here_eV": {"r²SCAN": 0.0, "PBEsol": 0.13, "RPBE": 0.0}, "main_hops": [{"hop": 1, "between_forms": ["C", "one that isn't listed"], "atoms_that_move_A": [["Au", 1.7], ["Au", 1.55], ["Au", 1.42], ["Si", 1.37], ["Au", 1.18], ["Au", 0.97]], "Si_at_the_top": {"height_A": 0.19, "neighbours_A": {"Au": [2.3, 2.36, 2.39, 2.41, 2.57]}, "next_atom_beyond_those_A": 2.89, "Voronoi_volume_A3": 14.9, "Bader_charge_e": 1.47}, "top_over_the_lowest_form_eV": {"r²SCAN": 0.74}}, {"hop": 2, "between_forms": ["C", "A"], "atoms_that_move_A": [["Si", 3.27], ["Au", 1.05], ["Au", 1.01]], "Si_at_the_top": {"height_A": 0.03, "neighbours_A": {"Au": [2.3, 2.39, 2.39, 2.4, 2.65, 2.69]}, "next_atom_beyond_those_A": 3.1, "Voronoi_volume_A3": 14.9, "Bader_charge_e": 1.4}, "top_over_its_two_ends_eV": {"r²SCAN": [0.05, 0.78]}, "top_over_the_lowest_form_eV": {"r²SCAN": 0.78}}, {"hop": 3, "between_forms": ["A", "A"], "atoms_that_move_A": [["Si", 5.05]], "Si_at_the_top": {"height_A": 0.72, "neighbours_A": {"Au": [2.29, 2.32, 2.34, 2.46, 2.63]}, "next_atom_beyond_those_A": 2.98, "Voronoi_volume_A3": 15.3, "Bader_charge_e": 1.57}, "top_over_its_two_ends_eV": {"r²SCAN": [1.0, 1.0]}, "top_over_the_lowest_form_eV": {"r²SCAN": 1.0}}], "lowest_route_along_[1-10]": {"highest_hop": 2, "migration_barrier_eV": {"r²SCAN": 0.78, "PBEsol": 0.97, "RPBE": 0.71}}, "lowest_route_along_[33-2]": {"hops_in_a_repeat": 1, "repeat_A": {"[1-10]": 1.46, "[33-2]": 4.84}, "highest_hop": 3, "migration_barrier_eV": {"r²SCAN": 1.0, "PBEsol": 1.25, "RPBE": 0.9}}}], "result": {"in the perfect crystal": {"carried_in_r²SCAN_by": "Si in place of Au, with one Au vacancy", "activation_energy_eV": {"r²SCAN": 0.29, "PBEsol": 0.62, "RPBE": 0.21}}, "along [1-10]": {"carried_in_r²SCAN_by": "Si in place of Au, with one Au vacancy", "activation_energy_eV": {"r²SCAN": 0.45, "PBEsol": 0.78, "RPBE": 0.42}}, "along [33-2]": {"carried_in_r²SCAN_by": "Si in place of Au, with one Au vacancy", "activation_energy_eV": {"r²SCAN": 0.69, "PBEsol": 0.96, "RPBE": 0.64}}, "segregation_energy_eV_negative_if_bound": {"r²SCAN": -0.44, "PBEsol": -0.37, "RPBE": -0.41}, "easiest_top_over_the_lowest_state_in_the_perfect_crystal_eV": {"r²SCAN": 0.02, "PBEsol": 0.4, "RPBE": 0.01}, "easiest_direction_less_the_perfect_crystal_eV": {"r²SCAN": 0.17, "PBEsol": 0.15, "RPBE": 0.2}, "agreement": "The methods agree on the sign. In r²SCAN, PBEsol and RPBE the activation energy is higher along the boundary. They span 0.05 eV, or 25% of the largest.", "with_the_segregation_energy_counted": {"about": "That difference plus the segregation energy is the change in the activation energy of the flux of Si, while it's dilute and in equilibrium with the perfect crystal. A strongly bound one soon fills its sites, and then gains less.", "easiest_direction_less_the_perfect_crystal_eV": {"r²SCAN": -0.27, "PBEsol": -0.22, "RPBE": -0.21}, "agreement": "The methods agree on the sign. In r²SCAN, PBEsol and RPBE that flux has a lower activation energy along the boundary. They span 0.06 eV, or 22% of the largest."}, "log10_rates": {"about": "The common logarithm of (kT/h) exp(−E/kT), per second, with that activation energy as E. The prefactor is assumed, and entropies and correlation are left out, so it may be off by a few powers of ten.", "at_100_C": {"easiest direction": {"r²SCAN": 6.8, "PBEsol": 2.4, "RPBE": 7.2, "spread": 4.8}, "perfect crystal": {"r²SCAN": 9.0, "PBEsol": 4.5, "RPBE": 10.1, "spread": 5.6}}, "at_400_C": {"easiest direction": {"r²SCAN": 9.8, "PBEsol": 7.3, "RPBE": 10.0, "spread": 2.7}, "perfect crystal": {"r²SCAN": 11.0, "PBEsol": 8.5, "RPBE": 11.6, "spread": 3.1}}}}, "structures": {"of": "Si in place of Au, with one Au vacancy, at the boundary, relaxed in r²SCAN", "cell_A": [[7.2911, 4.8364, 0.0], [-7.2911, 4.8364, 0.0], [0.0, 0.0, 27.6438]], "boundary_at_z_A": 13.82, "symbols": "Au Au Au Au Au Au Au Au Au Au Au Au Au Au Au Au Au Au Au Au Au Au Au Au Au Au Au Au Au Au Au Au Au Au Au Au Au Au Au Au Au Au Au Au Au Au Au Au Au Au Au Au Au Au Au Au Au Au Au Au Au Au Au Au Au Au Au Au Au Au Au Au Au Au Au Au Au Au Au Au Au Au Au Au Au Au Au Au Au Au Au Au Au Au Au Au Au Au Au Au Au Au Au Au Au Au Au Au Si", "lowest_form_A": [[-2.19, 7.29, 0.0], [-3.65, 5.07, 1.37], [-3.65, 5.07, 26.27], [0.73, 7.29, 0.0], [-0.73, 5.07, 1.37], [-0.73, 5.07, 26.27], [2.19, 2.45, 0.0], [0.73, 0.24, 1.37], [0.73, 0.24, 26.27], [3.65, 7.29, 0.0], [2.19, 5.07, 1.37], [2.19, 5.07, 26.27], [6.56, 7.29, 0.0], [5.1, 5.07, 1.37], [5.1, 5.07, 26.27], [-0.73, 7.7, 2.53], [-2.18, 5.5, 3.86], [-2.18, 8.12, 5.04], [-3.65, 5.93, 6.33], [-0.7, 8.56, 7.6], [-2.2, 6.36, 8.82], [-2.09, 8.98, 10.05], [-3.67, 6.74, 11.29], [-2.22, 7.11, 13.78], [-0.86, 9.4, 14.89], [-3.66, 6.76, 16.32], [-2.16, 8.99, 17.58], [-2.19, 6.37, 18.81], [-0.72, 8.56, 20.08], [-3.65, 5.93, 21.32], [-2.19, 8.13, 22.6], [-2.19, 5.5, 23.79], [-0.73, 7.7, 25.12], [2.19, 7.7, 2.53], [0.73, 5.51, 3.86], [0.73, 8.13, 5.07], [-0.72, 5.94, 6.36], [2.16, 8.56, 7.6], [0.73, 6.48, 8.92], [0.73, 8.99, 10.8], [-0.8, 6.73, 11.35], [0.73, 7.24, 13.71], [2.32, 9.4, 14.89], [-0.73, 6.84, 16.28], [0.73, 9.01, 17.52], [0.73, 6.39, 18.8], [2.18, 8.56, 20.08], [-0.73, 5.93, 21.3], [0.73, 8.13, 22.59], [0.73, 5.51, 23.79], [2.19, 7.7, 25.12], [3.64, 2.86, 2.52], [2.19, 0.66, 3.85], [2.18, 3.29, 5.05], [0.73, 1.08, 6.33], [3.66, 3.73, 7.53], [2.16, 1.48, 8.81], [2.21, 4.14, 9.97], [0.73, 2.03, 11.28], [3.75, 4.51, 12.43], [2.21, 2.37, 13.79], [3.58, 4.55, 15.18], [0.73, 1.94, 16.33], [2.19, 4.16, 17.65], [2.19, 1.51, 18.82], [3.66, 3.72, 20.1], [0.73, 1.1, 21.32], [2.19, 3.29, 22.6], [2.19, 0.67, 23.8], [3.65, 2.86, 25.12], [5.11, 7.7, 2.52], [3.64, 5.5, 3.86], [3.64, 8.12, 5.04], [2.18, 5.94, 6.36], [5.09, 8.56, 7.53], [3.66, 6.36, 8.82], [3.55, 8.98, 10.05], [2.26, 6.73, 11.35], [5.0, 9.34, 12.43], [3.68, 7.11, 13.79], [5.17, 9.39, 15.18], [2.19, 6.84, 16.28], [3.62, 8.99, 17.58], [3.65, 6.37, 18.81], [5.1, 8.56, 20.1], [2.19, 5.93, 21.3], [3.64, 8.13, 22.6], [3.64, 5.5, 23.79], [5.1, 7.7, 25.12], [8.02, 7.7, 2.52], [6.56, 5.5, 3.85], [6.57, 8.13, 5.05], [5.11, 5.93, 6.33], [8.02, 8.57, 7.54], [6.59, 6.32, 8.81], [6.54, 8.98, 9.97], [5.13, 6.74, 11.29], [8.02, 9.43, 12.46], [6.54, 7.21, 13.79], [8.02, 9.44, 15.2], [5.12, 6.76, 16.32], [6.56, 9.0, 17.65], [6.57, 6.35, 18.82], [8.02, 8.56, 20.11], [5.11, 5.93, 21.32], [6.56, 8.13, 22.6], [6.56, 5.5, 23.8], [8.02, 7.7, 25.12], [0.73, 9.95, 13.1]], "top_of_the_easiest_route_A": [[-2.19, 7.29, 0.0], [-3.65, 5.07, 1.37], [-3.65, 5.07, 26.27], [0.73, 7.29, 0.0], [-0.73, 5.07, 1.37], [-0.73, 5.07, 26.27], [2.19, 2.45, 0.0], [0.73, 0.24, 1.37], [0.73, 0.24, 26.27], [3.65, 7.29, 0.0], [2.19, 5.07, 1.37], [2.19, 5.07, 26.27], [6.56, 7.29, 0.0], [5.1, 5.07, 1.37], [5.1, 5.07, 26.27], [-0.73, 7.7, 2.53], [-2.18, 5.49, 3.85], [-2.19, 8.11, 5.05], [-3.64, 5.9, 6.34], [-0.72, 8.52, 7.57], [-2.19, 6.34, 8.86], [-2.17, 8.98, 10.05], [-3.74, 6.71, 11.35], [-2.27, 7.14, 13.83], [-0.79, 9.48, 14.75], [-3.69, 6.78, 16.34], [-2.15, 8.99, 17.57], [-2.19, 6.37, 18.81], [-0.73, 8.57, 20.08], [-3.65, 5.94, 21.32], [-2.18, 8.13, 22.6], [-2.19, 5.51, 23.79], [-0.73, 7.7, 25.12], [2.19, 7.7, 2.53], [0.73, 5.49, 3.86], [0.73, 8.1, 5.06], [-0.73, 5.9, 6.35], [2.19, 8.51, 7.57], [0.73, 6.31, 8.86], [0.8, 8.91, 10.1], [-0.78, 6.85, 11.4], [0.84, 7.16, 13.79], [2.17, 9.45, 14.93], [-0.75, 6.84, 16.28], [0.71, 9.0, 17.52], [0.72, 6.38, 18.8], [2.17, 8.57, 20.09], [-0.73, 5.94, 21.3], [0.72, 8.13, 22.59], [0.73, 5.51, 23.79], [2.18, 7.7, 25.12], [3.65, 2.86, 2.53], [2.19, 0.65, 3.85], [2.19, 3.26, 5.05], [0.73, 1.05, 6.34], [3.65, 3.68, 7.55], [2.17, 1.47, 8.84], [2.17, 4.05, 10.02], [0.71, 1.63, 11.58], [3.71, 4.54, 12.45], [2.18, 2.44, 13.86], [3.65, 4.61, 15.19], [0.71, 1.91, 16.3], [2.19, 4.16, 17.64], [2.17, 1.52, 18.82], [3.65, 3.73, 20.1], [0.73, 1.1, 21.32], [2.19, 3.3, 22.6], [2.19, 0.67, 23.8], [3.65, 2.86, 25.12], [5.1, 7.7, 2.53], [3.64, 5.49, 3.85], [3.65, 8.11, 5.06], [2.19, 5.9, 6.34], [5.11, 8.53, 7.54], [3.66, 6.32, 8.83], [3.64, 8.96, 10.05], [2.26, 6.75, 11.33], [5.05, 9.41, 12.44], [3.68, 7.21, 13.79], [5.05, 9.43, 15.21], [2.2, 6.84, 16.31], [3.61, 8.99, 17.62], [3.65, 6.36, 18.82], [5.1, 8.56, 20.1], [2.18, 5.94, 21.31], [3.64, 8.13, 22.6], [3.64, 5.51, 23.8], [5.1, 7.7, 25.12], [8.02, 7.7, 2.52], [6.56, 5.49, 3.85], [6.57, 8.1, 5.05], [5.11, 5.9, 6.34], [8.02, 8.52, 7.55], [6.59, 6.32, 8.85], [6.56, 8.93, 10.02], [5.14, 6.75, 11.34], [8.03, 9.36, 12.41], [6.53, 7.35, 13.86], [8.02, 9.47, 15.2], [5.13, 6.78, 16.34], [6.56, 8.99, 17.64], [6.57, 6.36, 18.82], [8.02, 8.57, 20.1], [5.1, 5.93, 21.32], [6.56, 8.13, 22.6], [6.56, 5.51, 23.8], [8.02, 7.7, 25.12], [0.01, 9.08, 12.46]]}, "notes_on_the_results": {"doubts": ["For Si in place of Au, with one Au vacancy, at the boundary: at its highest point along [33-2] the two sides have sheared by 0.5 Å, which one defect couldn't do to a wide boundary, so that barrier may depend on the cell's width."]}, "run_times": ["search for forms and paths on the learned potential PET-MAD, 47 runs (107 to 111 atoms): 2 to 1,671 s each on 8 vCPUs (AMD EPYC, Intel Xeon).", "search for forms and paths on the learned potential PET-MAD, 2 runs (109 to 111 atoms): 1,906 to 5,237 s each on 16 vCPUs (AMD EPYC).", "force constants on the learned potential PET-MAD, from which DFT's optimiser starts, 22 runs (109 to 111 atoms): 27 to 145 s each on 8 vCPUs (AMD EPYC, Intel Xeon).", "r²SCAN relaxations of forms, paths and saddles in the DFT code, 39 runs (109 to 111 atoms): 9 to 191 s each on one H100.", "r²SCAN single point, with a search for lower electronic states, in the DFT code, 32 runs (107 to 111 atoms): 34 to 48 s each on one H100.", "PBEsol stresses of the perfect crystal, for its lattice, in the DFT code (1 atoms): 5 s on 16 vCPUs (AMD EPYC).", "PBEsol single point, with a search for lower electronic states, in the DFT code, 19 runs (107 to 111 atoms): 17 to 33 s each on one H100.", "RPBE stresses of the perfect crystal, for its lattice, in the DFT code (1 atoms): 8 s on 16 vCPUs (AMD EPYC).", "RPBE single point, with a search for lower electronic states, in the DFT code, 19 runs (107 to 111 atoms): 13 to 29 s each on one H100.", "r²SCAN relaxations of forms, paths and saddles in the DFT code, 34 runs (107 to 109 atoms): 118 to 7,562 s each on 8 vCPUs (AMD EPYC 9755).", "r²SCAN single point, with a search for lower electronic states, in the DFT code (108 atoms): 30 s on one H200.", "PBEsol single point, with a search for lower electronic states, in the DFT code (108 atoms): 18 s on one H200.", "RPBE single point, with a search for lower electronic states, in the DFT code (108 atoms): 16 s on one H200."]}